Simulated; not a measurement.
{"material": "amorphous ZrO₂", "defect": "W in place of Zr", "method": "These results are calculated by density functional theory, in the hybrid HSE06 unless a key names another functional. The film is modelled by 6 periodic cells, with no surface, which were chosen from 12 for a low energy and a wide gap. First the learned potential PET-MAD-S 1.6 quenched them from the melt at about 70 K/ps, with springs to keep hot anions from pairing. r²SCAN then aged each by keeping whichever of over 100 local disturbances lowered it, and r²SCAN+rVV10 relaxed it to zero stress. Plain r²SCAN then relaxed its atoms once more. Each site is a random Zr atom of a cell. The film only relaxes about the defect, and isn't melted or annealed with it, so an impurity that was there during growth may be bonded otherwise. Our plane-wave PAW DFT code relaxed each charge at fixed volume and spin, first in r²SCAN (500 eV) from distorted starts and from the neighbouring charges' structures, and then in HSE06 (450 eV) from the best of those, at Γ. Spin–orbit coupling and zero-point motion are left out. Charged cells have Kumagai and Oba's correction, and vertical levels that of Gake et al., both in our own code, with the film's dielectric constants from perturbation theory in r²SCAN, at Γ in one to three of its cells.", "known_error": "In our tests, mostly on vacancies, H and main-group guests in oxides and nitrides, a site's thermodynamic level in HSE06 moved by 0.05 eV in VASP at the same structures (root mean square), by 0.2 in a cell four times as large, and by 0.2 with 60% more starts, which moved a mean of six sites by 0.1. Most hardly moved, and a few by 1 eV or more. Those starts moved HSE06's vertical levels by 0.4 eV, and formation energies in both HSE06 and r²SCAN by 0.2, apart from two sites in Si₃N₄. Where we compared them, HSE06's gaps of such cells lay from about 1.5 eV under measured ones (SiO₂ and AlN) to about 1 over (Nb₂O₅), so whether a level near an edge is in a real film's gap isn't settled.", "check_against_measurements": "In HSE06, eleven vertical levels in amorphous oxides were 0.9 eV from measured absorption, photoemission and detrapping energies (root mean square), which misses our bar of 0.6, though an absorption also has the attraction that these leave out. The error in a change was 1.2 eV, against 2.1 for predicting none. HSE06's thermodynamic levels in two silicate glasses failed against redox potentials in melts: under 80% of pairs were in order, and changes were worse than predicting none. A melt compensates each charge and these cells don't, and the errors follow the defect's charge, by about 1 eV for each unit.", "definitions": "A level is the Fermi level at which two relaxed charges are equal in energy, whatever barrier lies between them. A vertical level keeps the atoms of its first charge, and has no attraction between electron and hole. Each method's edges are its own highest filled and lowest empty levels of the same cell with nothing added. They can be tail states, and they and the film's own traps can lie on the miscoordinated atoms that a fast quench leaves. U is the level at which a charge gains an electron less that at which it loses one. It is given only at sites where every carrier is on or beside the defect, and the spin on the W changes in both steps with no bond between anions made or broken, so its mean needn't be the difference of the mean levels. A carrier counts as spread if under about half of it lies in a sphere of 15 atoms' volume. So small a cell can't hold a shallow, hydrogen-like state. A state with no unpaired electron is spin-restricted. Each method has its own state of each charge, which is the lowest that it found, except that one with a spread carrier has to be 0.7 eV lower to count, and one with a carrier trapped elsewhere 0.5 eV. Charges that weren't tried can be lower, as the film itself can trap further carriers. A bond is any contact within 0.45 Å of the covalent radii's sum that no third atom bridges at over 80°. Formation energies have the Fermi level at the method's own valence edge, and exchange atoms with bcc W and ω-Zr. They leave out what the glass itself gained, where undoing the defect shows a gain. If the W held all the change, its formal valence would be the charge plus 4. An atom's spin or share is that in its Voronoi cell.", "charges_tried": ["+2", "+1", "0", "−1"], "site": "3 of 6", "place_angstrom": [10.79, 7.36, 4.73], "bonds_of_the_Zr_that_was_there_in_r2scan": "O at 2.02, O at 2.08, O at 2.12, O at 2.12, O at 2.18, O at 2.27, O at 2.32 Å", "the_host_cells_atoms_by_number_of_bonds_in_r2scan": {"O": {"2": 2, "3": 44, "4": 26}, "Zr": {"5": 1, "6": 14, "7": 17, "8": 4}}, "structure_before_relaxing_made_from_the_r2scan_host": {"lattice_angstrom": [[10.934, -0.122, 0.162], [-0.114, 11.28, 0.072], [0.161, 0.07, 10.862]], "positions_angstrom": {"O1": [3.13, 9.31, 3.2], "O2": [2.6, 5.38, 9.8], "O3": [5.47, 4.79, 5.38], "O4": [10.8, 6.61, 10.31], "O5": [4.55, 7.03, 3.26], "O6": [2.62, 10.76, 8.12], "O7": [4.6, 0.75, 9.43], "O8": [3.43, 4.46, 2.07], "O9": [6.38, 7.21, 7.99], "O10": [10.29, 1.44, 11.53], "O11": [7.09, 6.42, 3.68], "O12": [6.81, 1.28, 4.74], "O13": [9.45, -0.11, 6.65], "O14": [0.7, 9.49, 3.93], "O15": [7.52, 9.7, 7.96], "O16": [8.4, 7.69, 9.93], "O17": [2.09, 2.19, 8.44], "O18": [2.09, 0.56, 2.9], "O19": [9.95, 2.79, 7.47], "O20": [8.09, 10.7, 4.19], "O21": [4.83, 9.09, 8.9], "O22": [7.8, 10.85, 10.19], "O23": [1.36, 7.56, 6.01], "O24": [4.35, 2.72, 0.36], "O25": [3.5, 4.63, 7.32], "O26": [9.49, 7.07, 3.08], "O27": [10.01, 9.75, 10.71], "O28": [7.24, 2.45, 10.12], "O29": [2.85, 8.97, 0.73], "O30": [9.56, 6.37, 6.43], "O31": [8.59, 5.69, 1.14], "O32": [11.3, 3.45, 9.98], "O33": [6.01, 9.33, 2.89], "O34": [0.92, 5.54, 1.14], "O35": [10.4, 11.09, 2.65], "O36": [4.42, 11.37, 4.52], "O37": [10.81, 5.21, 4.39], "O38": [1.76, 3.09, 3.58], "O39": [4.76, 0.81, 1.92], "O40": [8.69, 3.93, 5.16], "O41": [4.44, 7.04, 6.27], "O42": [0.84, 10.7, 6.16], "O43": [-0.87, 3.77, 2.12], "O44": [10.79, 1.36, 4.8], "O45": [3.03, 5.32, 4.55], "O46": [4.48, 3.01, 3.83], "O47": [6.97, 3.86, 3.37], "O48": [7.43, 1.69, 7.17], "O49": [7.08, 4.29, 7.31], "O50": [3.61, 6.7, 0.73], "O51": [1.58, 7.08, 3.39], "O52": [0.49, 8.33, 1.2], "O53": [8.52, -2.15, 1.88], "O54": [2.6, 1.38, 5.91], "O55": [9.32, 8.7, 5.12], "O56": [7.27, 0.68, 1.59], "O57": [3.28, 9.25, 5.98], "O58": [-0.09, 0.63, 8.6], "O59": [2.0, -0.06, 10.96], "O60": [5.85, 5.12, 1.22], "O61": [8.75, 4.98, 9.45], "O62": [4.89, 2.57, 6.55], "O63": [2.16, 8.43, 9.18], "O64": [5.61, 5.13, 9.49], "O65": [1.75, 2.48, 11.95], "O66": [5.15, 10.12, 0.27], "O67": [11.18, 5.35, 8.0], "O68": [6.61, 9.12, 5.47], "O69": [5.36, 10.92, 7.0], "O70": [6.27, 7.72, 11.27], "O71": [10.48, 8.63, 8.12], "O72": [1.26, 3.57, 6.27], "Zr73": [6.75, 3.14, 5.47], "Zr74": [9.7, 6.71, 8.46], "Zr75": [10.09, 10.6, 4.74], "Zr76": [8.11, 3.04, 8.47], "Zr77": [9.52, 7.8, 0.93], "Zr78": [0.22, 1.96, 2.57], "Zr79": [1.01, 1.56, 10.16], "Zr80": [1.61, 5.07, 3.0], "Zr81": [6.15, 0.06, 3.25], "Zr82": [8.96, -0.27, 1.03], "Zr83": [0.53, 1.47, 6.7], "Zr84": [10.26, 4.59, 0.39], "Zr85": [1.49, 9.95, 1.99], "Zr86": [1.77, 4.26, 8.33], "Zr87": [3.31, 3.48, 5.48], "Zr88": [4.24, 4.82, 10.97], "Zr89": [5.41, 5.53, 7.36], "Zr90": [6.99, 5.89, -0.26], "Zr91": [7.69, 8.39, 3.82], "Zr92": [8.64, 5.02, 3.35], "Zr93": [4.13, 0.97, 7.46], "Zr94": [3.44, 10.21, 9.93], "Zr95": [5.26, 5.06, 3.3], "Zr96": [5.36, 8.72, 6.94], "Zr97": [4.59, 8.38, 1.72], "Zr98": [3.38, 2.28, 2.22], "Zr99": [1.96, 7.23, 10.82], "Zr100": [10.34, 4.45, 6.24], "Zr101": [7.32, 11.15, 6.26], "Zr102": [2.62, 10.86, 4.73], "Zr103": [9.37, 10.25, 8.75], "Zr104": [3.12, 7.51, 4.69], "Zr105": [1.57, 9.12, 7.35], "Zr106": [6.62, 9.15, 9.83], "Zr107": [5.93, 1.19, 10.98], "W108": [10.79, 7.36, 4.73]}}, "gap_in_hse06_ev": 5.15, "gap_in_r2scan_ev": 3.99, "levels": [{"charges": "+2/+1", "above_valence_edge_in_hse06_ev": 2.97, "below_conduction_edge_in_hse06_ev": 2.18, "above_valence_edge_in_r2scan_ev": 2.38}, {"charges": "+1/0", "above_valence_edge_in_hse06_ev": 3.67, "below_conduction_edge_in_hse06_ev": 1.48, "above_valence_edge_in_r2scan_ev": 2.91}, {"charges": "0/−1", "above_valence_edge_in_hse06_ev": 4.22, "below_conduction_edge_in_hse06_ev": 0.92, "above_valence_edge_in_r2scan_ev": 3.54}], "vertical_levels": [{"from_charge": "+2", "to_charge": "+1", "above_valence_edge_in_hse06_ev": 4.01, "below_conduction_edge_in_hse06_ev": 1.14}, {"from_charge": "+1", "to_charge": "+2", "above_valence_edge_in_hse06_ev": 1.84, "below_conduction_edge_in_hse06_ev": 3.3}, {"from_charge": "+1", "to_charge": "0", "above_valence_edge_in_hse06_ev": 4.66, "below_conduction_edge_in_hse06_ev": 0.49}, {"from_charge": "0", "to_charge": "+1", "above_valence_edge_in_hse06_ev": 2.59, "below_conduction_edge_in_hse06_ev": 2.55}, {"from_charge": "−1", "to_charge": "0", "above_valence_edge_in_hse06_ev": 3.28, "below_conduction_edge_in_hse06_ev": 1.87}], "u_by_charge_in_hse06_ev": {"+1": 0.7, "0": 0.56}, "states_in_hse06": [{"charge": "+2", "unpaired_electrons": 0, "lowest_of_the_charges_tried_at_fermi_levels": "below 2.97 eV", "formation_energy_in_r2scan_ev": 0.62, "correction_included_in_hse06_ev": 0.3, "bonds_of_the_added_W": "O at 1.85, O at 1.85, O at 1.91, O at 1.93, O at 1.93, O at 2.01 Å", "unpaired_electrons_tried_in_either_method": [0], "starts": {"HSE06": 2, "r²SCAN": 8}, "largest_force_ev_per_angstrom": 0.018, "relaxed_positions_of_atoms_that_moved_over_0.15_angstrom": {"O11": [7.35, 6.52, 3.76], "O14": [0.59, 9.38, 3.73], "O20": [8.13, 10.61, 4.32], "O23": [1.11, 7.63, 5.76], "O26": [9.86, 7.06, 2.93], "O30": [9.13, 6.05, 6.81], "O37": [10.82, 5.49, 4.56], "O43": [-0.66, 3.88, 2.26], "O52": [0.57, 8.39, 1.09], "O55": [9.51, 8.45, 5.08], "O67": [11.28, 5.47, 7.96], "W108": [10.93, 7.49, 4.37]}}, {"charge": "+1", "unpaired_electrons": 1, "carriers": "on or beside the defect", "lowest_of_the_charges_tried_at_fermi_levels": "above 2.97 eV and below 3.67 eV", "formation_energy_in_r2scan_ev": 3.0, "correction_included_in_hse06_ev": 0.08, "bonds_of_the_added_W": "O at 1.86, O at 1.92, O at 1.95, O at 2.01, O at 2.02, O at 2.06 Å", "atoms_with_most_spin": [{"atom": "W108", "spin": 0.73}], "other_minima": [{"uncorrected_energy_over_this_in_hse06_ev": 0.12, "unpaired_electrons": 1}], "unpaired_electrons_tried_in_either_method": [1], "starts": {"HSE06": 3, "r²SCAN": 8}, "largest_force_ev_per_angstrom": 0.02, "relaxed_positions_of_atoms_that_moved_over_0.15_angstrom": {"O23": [1.24, 7.67, 5.8], "O26": [9.63, 7.08, 2.98], "O30": [9.14, 6.08, 6.79], "O37": [10.78, 5.45, 4.48], "O43": [-0.73, 3.84, 2.22], "O55": [9.52, 8.5, 5.09], "O67": [11.27, 5.47, 7.96], "W108": [10.91, 7.47, 4.4]}}, {"charge": "0", "unpaired_electrons": 2, "carriers": "on or beside the defect", "lowest_of_the_charges_tried_at_fermi_levels": "above 3.67 eV and below 4.22 eV", "formation_energy_in_r2scan_ev": 5.91, "bonds_of_the_added_W": "O at 1.98, O at 2.02, O at 2.08, O at 2.10, O at 2.10, O at 2.20, O at 2.27 Å", "atoms_with_most_spin": [{"atom": "W108", "spin": 1.44}], "unpaired_electrons_tried_in_either_method": [0, 2], "starts": {"HSE06": 2, "r²SCAN": 12}, "largest_force_ev_per_angstrom": 0.014}, {"charge": "−1", "unpaired_electrons": 3, "carriers": "on or beside the defect", "lowest_of_the_charges_tried_at_fermi_levels": "above 4.22 eV", "formation_energy_in_r2scan_ev": 9.46, "correction_included_in_hse06_ev": 0.07, "bonds_of_the_added_W": "O at 2.06, O at 2.06, O at 2.07, O at 2.12, O at 2.13, O at 2.14 Å", "atoms_with_most_spin": [{"atom": "W108", "spin": 2.12}, {"atom": "O55", "spin": 0.12, "from_the_added_atom_angstrom": 2.1, "bonds": "Zr at 2.06, W at 2.06, Zr at 2.08 Å"}, {"atom": "O23", "spin": 0.12, "from_the_added_atom_angstrom": 2.1, "bonds": "Zr at 2.04, W at 2.12, Zr at 2.14 Å"}, {"atom": "O51", "spin": 0.11, "from_the_added_atom_angstrom": 2.1, "bonds": "Zr at 2.02, Zr at 2.05, W at 2.06 Å"}], "other_minima": [{"uncorrected_energy_over_this_in_hse06_ev": 0.25, "unpaired_electrons": 1}], "unpaired_electrons_tried_in_either_method": [1, 3], "starts": {"HSE06": 2, "r²SCAN": 12}, "largest_force_ev_per_angstrom": 0.039, "relaxed_positions_of_atoms_that_moved_over_0.15_angstrom": {"O26": [9.55, 7.09, 2.93], "O30": [9.09, 6.04, 6.85], "O51": [1.74, 7.02, 3.24], "O67": [11.27, 5.47, 7.97], "W108": [10.96, 7.48, 4.4]}}]}